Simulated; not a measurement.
{"formula": "Cr3Mn3B8", "space_group": "Pmm2", "property": "orbital make-up of the electronic states", "method": {"name": "r²SCAN, with Löwdin's projections of the states", "program": "our DFT code", "known_error": "In our tests on 61 crystals, our DFT code and VASP agreed within 0.05 eV on a centre and 1 point on a share nine times in ten, but another choice of orbitals often changes a share by 10 to 60% of itself, and typically moves a centre by 0.1 eV, or by 0.3 for an early metal's d and 0.7 for a metal's p."}, "notes": ["Our DFT code projects the states on free atoms' orbitals, made orthogonal by Löwdin's method, and our own script averages over energy, so counts and shares are approximate.", "A shell's centre is the mean energy of the middle 80% of its filled states, over all its element's atoms, and its marks are the means around their 10% and 90% points. Its count includes its share of the bonds, so a formally empty shell has one too.", "Energies are from the Fermi level, and states are counted down to −12 eV, or −17 for Cr 3d and B 2p. A shell may have gaps between its marks, so its centre is a mean and needn't be a level. Weight in a distant band can pull a mark far out, and the centre too.", "Densities of states are of both spins, and are converged to about 5%, except beside narrow peaks and in dips. Those at the Fermi level are averaged over about 0.1 eV, so beside a steep edge they take in its tail.", "The rest of the states lies in shells that aren't named, such as most elements' outer s, or in no orbital, as between the atoms. Most metals' empty p shells aren't projected on, so their neighbours' counts and shares take in part of that weight.", "The remaining notes are on the crystal's structure and ground state.", "r²SCAN puts the magnetic metals Cr, Fe and Co too low in energy beside many of their compounds, so one that has been made can seem unstable, most of all where that element is among its competing phases.", "r²SCAN can give a metal moments that are too large, or that the real one lacks, and can choose the wrong order."], "values": {"filled_shells": {"Cr 3d": {"electrons_per_atom": 5.2, "centre_eV": -2.86, "lower_mark_eV": -6.5, "upper_mark_eV": -0.5}, "Mn 3d": {"electrons_per_atom": 5.7, "centre_eV": -3.1, "lower_mark_eV": -6.3, "upper_mark_eV": -0.9}, "B 2p": {"electrons_per_atom": 2.6, "centre_eV": -5.82, "lower_mark_eV": -10.6, "upper_mark_eV": -2.6}}, "states_at_the_fermi_level_per_eV_per_atom": 0.41, "mean_states_per_eV_per_atom_in_ranges_from_the_fermi_level": {"−1.5 to 0 eV": 0.41, "−0.3 to 0 eV": 0.44, "0 to 0.3 eV": 0.43, "0 to 1.5 eV": 0.63}, "shares_at_the_fermi_level_percent": {"Cr 3d": 53, "Mn 3d": 32, "B 2p": 12, "the rest": 3}, "states_at_the_fermi_level_per_eV_per_atom_of_its_element": {"Cr 3d": 1.03, "Mn 3d": 0.61, "B 2p": 0.09}}, "structure": {"cell": {"a": 2.963, "b": 2.953, "c": 12.902}, "sites": [["Cr", "1a", 0, 0, 0], ["Cr", "1a", 0, 0, 0.3716], ["Cr", "1d", 0.5, 0.5, 0.5], ["Mn", "1b", 0, 0.5, 0.1838], ["Mn", "1c", 0.5, 0, 0.6842], ["Mn", "1d", 0.5, 0.5, 0.8721], ["B", "1a", 0, 0, 0.5437], ["B", "1a", 0, 0, 0.8267], ["B", "1b", 0, 0.5, 0.6193], ["B", "1b", 0, 0.5, 0.752], ["B", "1c", 0.5, 0, 0.1182], ["B", "1c", 0.5, 0, 0.251], ["B", "1d", 0.5, 0.5, 0.0435], ["B", "1d", 0.5, 0.5, 0.3261]], "relaxed_in": "r²SCAN", "starting_structure": "a calculated one from the Materials Project"}, "ground_state": {"method": "r²SCAN", "program": "our DFT code", "energy_above_hull_meV_per_atom": 71, "magnetic_order": "ferromagnetic"}, "notes_on_the_results": {"notes": ["Within 1.5 eV of the Fermi level the density of states, per eV and atom and averaged over about 0.1 eV, is highest (0.85) at +0.95 eV. Within 1.5 eV of the Fermi level it is lowest (0.32) at −0.70 eV."]}, "run_times": {"this_property": ["Our DFT code, r²SCAN single point with density of states (14 atoms, 432 k-points, 2,420-point k-mesh for the density of states, spin-polarised): 1.8 min on 16 vCPUs (AMD EPYC)."]}}